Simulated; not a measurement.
{"series": "Knocking atoms off hydroxylated monoclinic HfO₂(-111), with 2.3 terminal OH and 2.3 bridging OH per nm², then modified (OH replaced by Cl: 4 in the cell, or 3.1 per nm²), along the normal", "what_changes": "the kicked atoms", "about": "These values are gathered from the members' own records, and the series may have further members that aren't given here. A pair of members is compared in the methods that have both. The methods disagree on it if two put it in opposite orders, each by more than any stated margin, and it's otherwise too close to tell if one is within that margin. Signs are counted likewise. A percentage is null where the mean size is within the margin. Agreement between methods doesn't show that they're right.", "quantities": [{"quantity": "the least kick that takes it off, in eV", "methods_and_checks": ["Molecular dynamics in r²SCAN in VASP, on few k-points, with each threshold found to within 3%. Where surfaces are compared, each has one site, chosen for its few bonds to the host, and beside a foreign atom if any is. It needn't be the easiest site. A group's atoms all get the same velocity, and the threshold for a recoil of just one of them could be quite different. A sample was searched again in other functionals. Three thresholds in r²SCAN were checked against electron-beam damage. A threshold's largest part is the energy to free an atom, which was checked by 24 elements' cohesive energies, without zero-point or spin–orbit terms. In r²SCAN those are a mean of 0.36 eV (6%) off, and the differences between elements 0.51 eV (25%), of which 94% have the right sign. The three thresholds meet the marks that were set beforehand, and those differences miss theirs, of 20%. Neither check has a surface of this sort, so it's unchecked."], "members": [{"member": "Cl from atom 118, with 2 bonds to Hf", "note": "Its own record lists doubts.", "r²SCAN": 6.55}, {"member": "Hf from atom 107, with 7 bonds to Cl and O", "note": "HfCl₂O leaves. Its own record lists doubts.", "r²SCAN": 19.8}, {"member": "HfCl from atom 107, with 7 bonds to Cl, Hf and O", "note": "HfCl₂ leaves. After a weaker kick it comes back while moving fast sideways, and might then bounce off. Its own record lists doubts.", "r²SCAN": 24.3}, {"member": "HfCl from atom 91, with 8 bonds to Cl, Hf and O", "note": "HfCl₂O₂ leaves. Its own record lists doubts.", "r²SCAN": 23.5}, {"member": "HfCl₂ from atom 107, with 8 bonds to Hf and O", "note": "HfCl₂O leaves. Its own record lists doubts.", "r²SCAN": 17.9}]}, {"quantity": "the frozen removal energy, in eV", "methods_and_checks": ["In VASP, on few k-points. The energy to take the kicked atoms far away with every atom frozen, theirs and the slab's, as single points on the r²SCAN structure. The slab and the free atoms are each neutral, and each the lowest that a few starting spins led to. The other methods start from r²SCAN's electronic states, and only rVV10 has long-range dispersion. Nothing relaxes, so it's more than a desorption energy. It can't be measured."], "members": [{"member": "Cl from atom 118, with 2 bonds to Hf", "note": "Its own record lists doubts.", "r²SCAN": 5.69, "r²SCAN+rVV10": 5.84, "PBEsol": 5.82, "RPBE": 5.12, "HSE06": 5.57}, {"member": "Hf from atom 107, with 7 bonds to Cl and O", "note": "Its own record lists doubts.", "r²SCAN": 24.49, "r²SCAN+rVV10": 24.83, "PBEsol": 24.43, "RPBE": 22.02, "HSE06": 24.66}, {"member": "HfCl from atom 107, with 7 bonds to Cl, Hf and O", "note": "Its own record lists doubts.", "r²SCAN": 21.35, "r²SCAN+rVV10": 21.84, "PBEsol": 21.06, "RPBE": 18.58, "HSE06": 21.39}, {"member": "HfCl from atom 91, with 8 bonds to Cl, Hf and O", "note": "Its own record lists doubts.", "r²SCAN": 21.74, "r²SCAN+rVV10": 22.26, "PBEsol": 21.5, "RPBE": 18.85, "HSE06": 21.71}, {"member": "HfCl₂ from atom 107, with 8 bonds to Hf and O", "note": "Its own record lists doubts.", "r²SCAN": 19.71, "r²SCAN+rVV10": 20.34, "PBEsol": 19.41, "RPBE": 16.65, "HSE06": 19.68}], "agreement": {"margin": 0.1, "all methods": {"on_each_member's_sign": {"agree": 5, "disagree": 0}, "on_each_pair's_order": {"agree": 10, "disagree": 0}}, "r²SCAN+rVV10 against r²SCAN": {"on_each_member's_sign": {"agree": 5, "disagree": 0}, "on_each_pair's_order": {"agree": 10, "disagree": 0}, "mean_difference": 0.426, "mean_absolute_difference_as_percent_of_the_mean_size": 2.3, "mean_absolute_difference_in_changes_between_members_as_percent_of_their_mean_size": 2.9}, "PBEsol against r²SCAN": {"on_each_member's_sign": {"agree": 5, "disagree": 0}, "on_each_pair's_order": {"agree": 10, "disagree": 0}, "mean_difference": -0.152, "mean_absolute_difference_as_percent_of_the_mean_size": 1.1, "mean_absolute_difference_in_changes_between_members_as_percent_of_their_mean_size": 2.8}, "RPBE against r²SCAN": {"on_each_member's_sign": {"agree": 5, "disagree": 0}, "on_each_pair's_order": {"agree": 10, "disagree": 0}, "mean_difference": -2.35, "mean_absolute_difference_as_percent_of_the_mean_size": 12.6, "mean_absolute_difference_in_changes_between_members_as_percent_of_their_mean_size": 13.6}, "HSE06 against r²SCAN": {"on_each_member's_sign": {"agree": 5, "disagree": 0}, "on_each_pair's_order": {"agree": 10, "disagree": 0}, "mean_difference": 0.006, "mean_absolute_difference_as_percent_of_the_mean_size": 0.4, "mean_absolute_difference_in_changes_between_members_as_percent_of_their_mean_size": 1.6}}}]}